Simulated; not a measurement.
{"formula": "Sc3Au5", "space_group": "P-62m", "property": "electric field gradients and quadrupole couplings", "method": {"name": "r²SCAN", "program": "dft", "known_error": "These runs use's own PAW data, which differ from the ground state's."}, "notes": ["The gradients are for atoms at rest. Vzz is the tensor's principal value of largest size. A coupling is the size of eQVzz/h, for the isotope's tabulated quadrupole moment Q (Stone, IAEA, INDC(NDS)-0833, 2021). A site's number counts its element's sites in the structure's order.", "Spin–orbit coupling is left out, which can move the gradients at and beside Au. In our tests it moved some heavy elements' by next to nothing, and Bi's in Bi₂Se₃ by over half."], "caution": "Some of these results are doubtful; see the notes after them.", "values": {"sites": {"Sc": {"Vzz_1e21_V_per_m2": 2.34, "asymmetry": 0.09, "isotope": "45Sc", "quadrupole_coupling_size_MHz": 12.4, "highest_NQR_line_MHz": 2.67}, "Au1": {"Vzz_1e21_V_per_m2": 22.7, "asymmetry": 0.0, "Vzz_axis": "along c", "isotope": "197Au", "quadrupole_coupling_size_MHz": 300, "highest_NQR_line_MHz": 150}, "Au2": {"Vzz_1e21_V_per_m2": 35.6, "asymmetry": 0.0, "Vzz_axis": "along c", "isotope": "197Au", "quadrupole_coupling_size_MHz": 471, "highest_NQR_line_MHz": 235}}}, "structure": {"cell": {"a": 7.219, "c": 3.403}, "sites": [["Sc", "3f", 0.3906, 0, 0], ["Au", "2d", "1/3", "2/3", 0.5], ["Au", "3g", 0.7704, 0, 0.5]], "relaxed_in": "r²SCAN", "starting_structure": "a calculated one from the Alexandria database"}, "ground_state": {"method": "r²SCAN", "program": "dft", "energy_above_hull_meV_per_atom": 88, "magnetic_order": "none"}, "notes_on_the_results": {"notes": ["By Löwdin's projections in the DFT code, Au1's d orbitals hold 9.57 electrons, and dxy + dx²−y² − (dxz + dyz)/2 − dz² is −0.01, with z along the axis of Vzz; Au2's d orbitals hold 9.67 electrons, and dxy + dx²−y² − (dxz + dyz)/2 − dz² is −0.04, with z along the axis of Vzz. These counts move charge from anions to cations, so they compare only between sites with like neighbours, and to about 0.03 electron. A positive imbalance makes Vzz more positive, but uneven p orbitals, which aren't counted, often outweigh it.", "The gradient at Au1 and Au2 is less sure than the known error says. Those of linear gold(I) were 11 to 38% too small, and those of square-planar gold(III) up to 1.9 mm/s off, most of all where the measured one is near zero.", "At Sc, a coarser mesh of k-points may change the gradient by up to a quarter, or by 0.04 × 10²¹ V/m² where it is small."]}, "run_times": {"this_property": ["r²SCAN single point with electric field gradients (8 atoms, 3,456 k-points): 2.1 min on 4 vCPUs (Intel Xeon).", "r²SCAN single point with electric field gradients on a coarser k-mesh as a check (8 atoms, 1,539 k-points): 2.2 min on 4 vCPUs (Intel Xeon).", "r²SCAN single point (8 atoms, 735 k-points): 45 s on 4 vCPUs (Intel Xeon).", "Together these used 20 vCPU-minutes."]}}